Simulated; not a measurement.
{"formula": "RbLaSe2", "space_group": "P6_3/mmc", "property": "effective masses", "method": {"name": "r²SCAN+rVV10 without spin–orbit coupling or phonons, as the bare bands' conductivity masses, averaged over each edge's carriers at 300 K", "program": "The DFT code and BoltzTraP2 26.3.1", "known_error": "In our tests against HSE06 with spin–orbit coupling, r²SCAN's mean masses were 8% off for the electrons of 12 semiconductors and 13% off for the holes of nine, which were mostly too light."}, "notes": ["A carrier's mass is the harmonic mean over directions.", "The distance to the next band is the least at one k-point, among the states within 0.1 eV of the edge.", "Spin–orbit coupling splits a degenerate valence top, and can make the holes' density-of-states mass lighter.", "The remaining notes are on the crystal's structure and ground state.", "The gap in r²SCAN+rVV10 is typically 20 to 30% too narrow, by our tests."], "values": {"electron_mass_mₑ": 0.69, "electron_masses_by_direction_mₑ": {"in the ab plane": 0.7, "along c": 0.68}, "electron_density_of_states_mass_mₑ": 1.6, "effective_density_of_conduction_states_at_300_K_per_cm3": 4.9e+19, "conduction_bottom_at": "M", "distance_to_the_next_conduction_band_eV": 0.22, "hole_mass_mₑ": 1.7, "hole_masses_by_direction_mₑ": {"in the ab plane": 1.8, "along c": 1.5}, "hole_density_of_states_mass_mₑ": 7.7, "effective_density_of_valence_states_at_300_K_per_cm3": 5.3e+20, "valence_top_at": "Γ", "distance_to_the_next_valence_band_eV": 0.0}, "structure": {"cell": {"a": 4.43, "c": 15.832}, "sites": [["Rb", "2c", "1/3", "2/3", 0.25], ["La", "2a", 0, 0, 0], ["Se", "4f", "1/3", "2/3", 0.6023]], "relaxed_in": "r²SCAN+rVV10", "starting_structure": "a calculated one from the Alexandria database"}, "ground_state": {"method": "r²SCAN+rVV10", "program": "dft", "energy_above_hull_meV_per_atom": 0, "magnetic_order": "none"}, "notes_on_the_results": {"notes": ["Two bands meet at the valence top, to within 5 meV."]}, "run_times": {"this_property": ["r²SCAN+rVV10 single point with band energies, 2 runs (8 atoms, 50 k-points): 6 s (bands at 1 k-point) and 11 s (bands at 28 k-points) on 4 vCPUs (Intel Xeon).", "r²SCAN+rVV10 single point with band energies, 5 runs (8 atoms, 50 k-points): from 8 s (bands at 159 k-points) to 24 s (bands at 320 k-points) on 16 vCPUs (Intel Xeon), summing to 72 s.", "BoltzTraP2, band interpolation and Boltzmann transport (8 atoms, 8 bands, 639 irreducible k-points): 40 s on 4 vCPUs (AMD EPYC).", "Together these used 23 vCPU-minutes."]}}